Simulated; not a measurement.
{"formula": "Pd3Cu3Zn2", "space_group": "Pmmm", "property": "Bader charges", "method": {"name": "r²SCAN, with Bader's analysis of the density", "program": "our DFT code", "known_error": "In our tests on over 100 crystals, our DFT code's and VASP's mean charges of an element differed by 0.01 e in the median, and by about 0.3 e at most, in perchlorates, where our DFT code's match a calculation with all the electrons."}, "notes": ["Sites are numbered by element in the order of the structure's list, and are given only where an element's atoms differ by 0.05 e or more.", "A Bader charge is not an oxidation state: in a salt it's usually smaller, and in an alloy it also counts how the atoms share the space.", "Our own script averages the atoms' charges, and gives any maximum of the density on a bond between two like atoms of a non-metal or metalloid to those atoms.", "Electrons between the atoms, as in an electride, count as an atom's unless the density has a maximum there."], "values": {"mean_charges_e": {"Pd": -0.41, "Cu": 0.1, "Zn": 0.46}, "charges_of_unlike_sites_e": {"Pd1": -0.36, "Pd2": -0.48, "Pd3": -0.38, "Cu1": 0.06, "Cu2": 0.13}, "mean_basin_volumes_Å3": {"Pd": 16.1, "Cu": 11.8, "Zn": 11.1}}, "structure": {"cell": {"a": 3.878, "b": 3.978, "c": 6.853}, "sites": [["Pd", "1a", 0, 0, 0], ["Pd", "1c", 0, 0, 0.5], ["Pd", "1f", 0.5, 0.5, 0], ["Cu", "1h", 0.5, 0.5, 0.5], ["Cu", "2r", 0, 0.5, 0.2562], ["Zn", "2s", 0.5, 0, 0.2502]], "relaxed_in": "r²SCAN", "starting_structure": "a calculated one from the Alexandria database"}, "ground_state": {"method": "r²SCAN", "program": "our DFT code", "energy_above_hull_meV_per_atom": 40, "magnetic_order": "none"}, "run_times": {"this_property": ["Our DFT code, r²SCAN single point with Bader charges (8 atoms, 810 k-points): 24 s on 4 vCPUs (AMD EPYC)."]}}